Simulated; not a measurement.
{"formula": "MgCd2O3", "space_group": "Cc", "property": "lattice thermal conductivity", "of": {"temperature_K": 600}, "method": {"name": "the phonons' Boltzmann equation with three-phonon, four-phonon and isotope scattering, and wave-like tunnelling between branches, on forces from r²SCAN", "program": "The DFT code, phono3py 4.13 and FourPhonon 1.3, with our own scripts for the force constants", "known_error": "In our tests near 300 K, some in PBEsol, crystals that were too anharmonic for this method or had imaginary modes came out at 0.3 to 4 times the measured value."}, "notes": ["Mg and Cd are ordered here on sites with like surroundings, over which a real sample may mix them at random. The conductivity is the ordered model's. Scattering by disorder is left out, so the disordered alloy's may be several times lower, above all where it mixes unlike masses.", "An element's sites are numbered in the order in which the structure lists them.", "Wavevectors q are in the reciprocal axes of the conventional cell. After ≡ comes the shortest equivalent one.", "The remaining notes are on the crystal's structure and ground state.", "The gap of an oxide of Zn, Cd, In or tetravalent Sn in r²SCAN is often half the real one."], "caution": "Some of these results are doubtful; see the notes after them.", "structure": {"cell": {"a": 5.968, "b": 10.457, "c": 5.924, "beta": 108.53}, "sites": [["Mg", "4a", 0, 0.0795, 0], ["Cd", "4a", 0.0026, 0.2433, 0.4986], ["Cd", "4a", 0.4964, 0.0841, 0.4985], ["O", "4a", 0.1088, 0.0676, 0.3522], ["O", "4a", 0.1174, 0.2349, 0.8893], ["O", "4a", 0.1526, 0.4147, 0.3887]], "relaxed_in": "r²SCAN", "starting_structure": "a calculated one from the Alexandria database"}, "values": {"conductivity_W_per_m_K": null}, "ground_state": {"method": "r²SCAN", "program": "dft", "energy_above_hull_meV_per_atom": 108, "magnetic_order": "none"}, "notes_on_the_results": {"notes": ["The conductivity isn't settled, since in displacements as large as thermal motion's at 600 K the cubic forces are 31.2% of the harmonic ones, and we trust force constants of the lattice at rest only up to 30%. Its phonons' widths are on average 2.9% of their frequencies. The fitted force constants give no imaginary phonon.", "The solution itself came to 3.58 W/(m K), as a mean over directions. That and the figures below may be far off, and count as no values. In our tests, crystals that were too anharmonic mostly came out at 0.4 to 0.9 times their measured conductivities, but CuI at 4 times. The force constants were fitted to the forces in 142 randomly displaced supercells, with Born charges found by perturbation theory with r²SCAN.", "By direction, the solution came to 3.82 W/(m K) along a, 3.18 along b and 3.83 along c, and its principal values are 3.18, 3.62 and 3.94. The lowest lies along b.", "The heat capacity is 2.68 MJ/(m³ K). In displacements as large as classical thermal motion's, the cubic forces are 31% of the harmonic ones. The strongest bonds set that figure, which says little of a loosely held atom. Over all the modes, most of which carry little heat, the phonons' widths are on average 2.9% of their frequencies. Four-phonon collisions make 21% of the scattering of those that carry the heat.", "Half of the heat is carried by phonons below 44 cm⁻¹, and nine tenths below 114, in a spectrum that reaches 585 and whose widest gap runs from 151 to 188. Half is carried by free paths of over 30 nm, in modes that hold 0.77% of the heat capacity. Half is carried by phonons that are faster than 2.3 km/s, and half by those that live longer than 11 ps. These medians follow whichever modes still carry the heat, so more scattering can raise them.", "By frequency, in steps of 25 cm⁻¹ from zero, the shares of the heat are 13, 46, 21, 7, 4, 2, 0, 0 and 2%, with 4% above 225. By branch, counted from the lowest at each wavevector, the first 6 carry 22, 32, 21, 3, 3 and 2%, and the other 30 together 16%.", "These are the 8 modes with the largest shares of the heat on this mesh of 810 wavevectors, each with its number of equivalent wavevectors, its frequency, speed and lifetime, and their joint share: branch 3 at q = (1/9, 0, 0), ×2, 38 cm⁻¹, 5.6 km/s, 32 ps, 3.3%; branch 2 at q = (1/9, 1/5, 0), ×4, 26 cm⁻¹, 3.4 km/s, 40 ps, 2.6%; branch 3 at q = (0, 0, 1/9), ×2, 37 cm⁻¹, 5.2 km/s, 29 ps, 2.6%; branch 3 at q = (0, 1/5, 0), ×2, 32 cm⁻¹, 5.0 km/s, 30 ps, 2.4%; branch 2 at q = (0, 1/5, 0), ×2, 21 cm⁻¹, 3.2 km/s, 69 ps, 2.4%; branch 3 at q = (1/9, 1/5, 0), ×4, 46 cm⁻¹, 4.8 km/s, 18 ps, 2.4%; branch 3 at q = (0, 1/5, 1/9), ×4, 44 cm⁻¹, 4.7 km/s, 16 ps, 1.9%; branch 2 at q = (0, 1/5, 1/9), ×4, 26 cm⁻¹, 3.4 km/s, 29 ps, 1.9%. The modes nearest Γ also stand for the longer waves that the mesh misses, so their shares, and those of the lowest frequencies, depend on the mesh. The four-phonon rates are sampled at random, so the lifetime and share of a mode that is scattered mostly that way can be far off.", "It would be 26% higher without four-phonon scattering, 1% higher with one isotope of each element, and 1% lower by relaxation times, which treat every collision as resisting the flow. Tunnelling between modes gives 8% of it, or 0.28 W/(m K), which is left out of the shares of the heat above. Our own correction for the longest sound waves, which phono3py's mesh samples poorly, gives 12% of the conductivity. In grains of 100 nm, whose walls scatter every phonon, it is 2.61 W/(m K), or 73% as much. That includes 0.28 W/(m K) of tunnelling, which was calculated again with the walls' scattering added to the modes' widths. Of the heat in those grains, tunnelling aside, half is carried below 52 cm⁻¹ and nine tenths below 139, and the lowest three branches carry 67%. With tunnelling, the conductivity within such a grain is 2.71 W/(m K) along a, 2.29 along b and 2.88 along c. Tunnelling isn't calculated again for the mean values without four-phonon scattering and with one isotope of each element, but is held at 0.28 W/(m K).", "By the fitted force constants, the lowest optical mode at Γ is 59 cm⁻¹, moving the atoms mostly along a, with 87% of its kinetic energy on Cd (48% on Cd2 and 39% on Cd1) and 10% on O; and the lowest mode of the waves that double the cell, at the zone-boundary point q = (1, 0, 0) ≡ (0, 1, 0), is 42 cm⁻¹, with 83% of its kinetic energy on Cd (75% on Cd2) and 13% on O. A mode can be low because its atoms are heavy, so these shares needn't show which atom is held most loosely.", "A separate calculation of its harmonic spectrum, by frozen waves, found no imaginary mode at its own wavevectors.", "The remaining notes are on the crystal's structure and ground state.", "Another structure of this formula, one from Alexandria in space group Cmc2_1, lies 23 meV per atom below the crystal."]}, "run_times": {"this_property": ["Drawing of randomly displaced supercells: 2 s on 4 vCPUs (AMD EPYC).", "r²SCAN single point, 114 runs: from 8 s (60 atoms, 6 k-points) to 22 s (60 atoms, 16 k-points) on 16 vCPUs (AMD EPYC), summing to 23 min.", "r²SCAN single point, 32 runs: from 16 s (36 atoms, 9 k-points) to 28 s (48 atoms, 2×2×2 k-mesh) on 4 vCPUs (AMD EPYC), summing to 12 min.", "r²SCAN DFPT permittivity and Born charges with their ground state (12 atoms, 135 k-points, 525-point k-mesh for the density and further k-points of its own for the field's response): 3.4 min on 16 vCPUs (AMD EPYC).", "phono3py and FourPhonon, phonon Boltzmann transport with three-phonon scattering and randomly sampled four-phonon processes, after a fit of force constants to given forces (12 atoms, 810 three-phonon q-points): 9.3 min on 16 vCPUs (AMD EPYC).", "Together these used 10 vCPU-hours."]}}